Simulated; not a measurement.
{"formula": "MgZnO2", "space_group": "P3m1", "property": "infrared spectrum", "method": {"name": "r²SCAN, from the harmonic vibrations at Γ and the Born charges", "program": "dft", "known_error": "In our tests of r²SCAN on 200 measured infrared and Raman lines of 41 crystals, half of the frequencies were within 1.6% and nine in ten within 7%, soft ones worst, but no intensity was compared with a measurement."}, "notes": ["By symmetry, the optical modes are 3A1 + 3E, seen in both Raman and infrared spectra.", "Only a few kinds of bond are examined in naming a mode's motion, so it may also stretch others.", "The lines are at their harmonic, transverse frequencies. Stability away from Γ wasn't calculated. Intensities are areas, averaged over directions and for a mole of the formula as it's written. A relative one has the largest as 100. Brackets give the direction of the field that is absorbed. Only the main shares of the kinetic energy are given.", "The remaining notes are on the crystal's structure and ground state.", "The gap of an oxide of Zn, Cd, In or tetravalent Sn in r²SCAN is often half the real one."], "caution": "Some of these results are doubtful; see the notes after them.", "structure": {"cell": {"a": 3.261, "c": 5.128}, "sites": [["Mg", "1a", 0, 0, 0], ["Zn", "1b", "1/3", "2/3", 0.4939], ["O", "1a", 0, 0, 0.6131], ["O", "1b", "1/3", "2/3", 0.1078]], "relaxed_in": "r²SCAN", "starting_structure": "a calculated one from the Materials Project"}, "values": {"infrared_active_lines": 6, "strongest_line_cm-1": 405, "its_intensity_km_per_mol": 742, "total_intensity_km_per_mol": 2015, "highest_polar_longitudinal_frequency_cm-1": 666, "lines": [{"frequency_cm-1": 135, "symmetry": "E (⊥ c)", "relative_intensity": 0, "raman_active": true, "kinetic_energy": "Mg 41%, Zn 31%, O 28%"}, {"frequency_cm-1": 323, "symmetry": "A1 (∥ c)", "relative_intensity": 13, "raman_active": true, "kinetic_energy": "Zn 46%, O 29%, Mg 26%"}, {"frequency_cm-1": 405, "symmetry": "E (⊥ c)", "relative_intensity": 100, "raman_active": true, "kinetic_energy": "O 84%, Zn 15%", "motion": "stretches Zn–O"}, {"frequency_cm-1": 451, "symmetry": "A1 (∥ c)", "relative_intensity": 81, "raman_active": true, "kinetic_energy": "Mg 53%, O 47%", "motion": "stretches Mg–O"}, {"frequency_cm-1": 541, "symmetry": "A1 (∥ c)", "relative_intensity": 0, "raman_active": true, "kinetic_energy": "O 99%", "motion": "stretches Zn–O and Mg–O"}, {"frequency_cm-1": 541, "symmetry": "E (⊥ c)", "relative_intensity": 77, "raman_active": true, "kinetic_energy": "O 62%, Mg 38%", "motion": "stretches Mg–O"}]}, "ground_state": {"method": "r²SCAN", "program": "dft", "energy_above_hull_meV_per_atom": 53, "magnetic_order": "none"}, "notes_on_the_results": {"notes": ["The second strongest line, at 451 cm⁻¹, is 81% as strong as the strongest, so a small error could make them change places.", "The Born charges, as means over directions and each element's atoms, are 1.88 for Mg, 2.02 for Zn and −1.95 for O."]}, "run_times": {"this_property": ["r²SCAN DFPT Γ-point phonons, permittivity and Born charges with their ground state (4 atoms, 384 k-points, further k-points of its own for the field's response): 30 s on 4 vCPUs (Intel Xeon Platinum 8488C)."]}}